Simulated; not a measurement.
{"material": "amorphous SiO₂/largely crystalline HfO₂ with an oxide layer of 75% Zr and 25% Pb", "family": "dipole layers between amorphous silica and largely crystalline hafnia", "design": {"dopant": "Zr", "codopant": "Pb", "share": 25}, "added_cations_1e14_per_cm2": {"Pb": 1.81, "Zr": 5.44}, "method": "Learned potentials made this structure. NEP89 quenched the two films, and PET-MAD relaxed them, and then, with every mass set to 25 u, melted the middle of the stack at 5000 K, held it at 3200 K for 4.5 ps, cooled it to 1400 K in 9 ps and then to 100 K, and relaxed it. r²SCAN at 500 eV (PAW, Γ point, dipole correction) then relaxed it for up to 12 steps, towards 0.12 eV/Å. Atoms tagged 0 stayed where the potentials put them, and those tagged 2 moved as one body. The undoped stacks' and crystalline oxides' values were calculated beforehand in the DFT code, with the same PAW files. A threshold shift is the vacuum step of a blank, which is the same stack with a layer of HfO₂, less this stack's.", "check_against_measurements": "This method missed its check: for six elements, differences between mean shifts were 0.32 V off, where 0.25 was allowed and predicting no change gives 0.44. That supports a large change's direction, and not its size. The other quantities are unchecked. No measured shift was compared for Pb. No measured shift was compared for Zr.", "limits": "There is no silicon channel, gate metal or fixed charge, and the layer was put at the interface by hand. The potentials have no explicit long-range electrostatics. PET-MAD's energies favour large dipoles more than r²SCAN's do, so it probably exaggerates differences between layers. The slab's free faces can set its gap. The melt's height is fixed by an assumed volume for each oxide, which the added thickness mostly repeats.", "note": "This is one small glass. Its step scatters from glass to glass by 0.6 to 1.2 V, depending on the layer, so only the mean of many is a prediction. A state's shares are as the DFT code divides it among the atoms, and another division would give other shares.", "zero_of_the_shifts": "The blank only adds HfO₂ to HfO₂, which should shift nothing, yet its vacuum step lies 0.26 ± 0.05 V from that of the stack with no layer, for an unknown cause. So the zero of these shifts is unsure by about that much, and those from the blank were mostly more negative than the measured ones. This layer's mean shift is negative from the blank and positive from the stack with no layer, so the calculation doesn't show which way it moves a threshold.", "threshold_shift_of_all_cells_V": {"mean": -0.246, "standard_error": 0.059, "cells": 128, "mean_from_the_stack_with_no_layer": 0.019}, "r2SCAN": {"vacuum_step_hafnia_less_silica_eV": -0.67, "slab_gap_eV": 3.421, "highest_filled_state_shares": {"O": 0.95, "Si": 0.0, "Hf": 0.05, "Zr": 0.0, "Pb": 0.0}, "lowest_empty_state_shares": {"O": 0.38, "Si": 0.02, "Hf": 0.0, "Zr": 0.03, "Pb": 0.57}, "threshold_shift_V": -0.901, "largest_force_left_eV_per_angstrom": 0.111, "dopants": {"Pb": {"effective_coordination_number": 2.92, "oxygen_bond_angstrom": 2.303, "share_of_its_oxygens_on_Si": 0.6, "share_of_its_oxygens_on_Hf": 0.0}, "Zr": {"effective_coordination_number": 4.99, "oxygen_bond_angstrom": 2.069, "share_of_its_oxygens_on_Si": 0.42, "share_of_its_oxygens_on_Hf": 0.54}}, "Si_O_Si_bridges": 42, "oxygens_on_one_Si": 12, "O_O_bonds": 0}, "structure_from_the_learned_potentials": {"cell_angstrom": [10.5, 10.5, 29.0], "elements": "O Si Si O O Si Si O O Si O O O O O O Si Si O O O O O Si O O O O O Si O O Si Si Si O O O O O Si O Si O O Si O Si O O O O O O Si Si Si O Si O Si O O O O O Si Si Si O O O O O O O Hf O O Hf Hf O Hf O Hf O O Hf O O O Hf O O Hf O Hf O O Hf O O O O Hf O O O Hf Hf O O O Hf O Hf O Hf O O O Hf O Hf O Hf O O O Hf O O Hf O O Hf O Hf O O O Hf O O Zr Pb Zr O O O O O O O Zr Zr O Pb O O O Zr O Zr O O", "tags": "0111011010010010000011001111000001011000110100110100011000110100110110001221211212112121121222211112112222122112222121112112211212111221221121221111111111111111111111", "positions_angstrom": [[3.617, 1.126, 7.28], [8.353, 1.56, 15.814], [7.011, 0.083, 13.238], [8.315, 0.475, 10.252], [2.63, 7.328, 5.453], [6.91, 5.542, 11.588], [3.131, 2.008, 11.415], [6.095, 4.151, 5.69], [5.199, 3.946, 15.028], [1.507, 3.139, 6.076], [9.418, 0.23, 5.907], [2.028, 8.316, 9.94], [2.141, 4.634, 5.837], [0.182, 6.115, 5.899], [6.25, 2.735, 9.976], [10.441, 2.784, 5.744], [6.279, 2.517, 5.88], [1.749, 6.162, 6.229], [7.219, 9.412, 6.759], [8.988, 1.961, 7.83], [3.31, 0.667, 12.342], [7.71, 0.713, 14.557], [2.459, 2.173, 5.179], [8.832, 9.543, 6.86], [6.775, 4.008, 12.157], [4.72, 8.018, 11.257], [8.33, 8.139, 10.276], [3.285, 9.166, 14.085], [9.32, 8.074, 6.463], [2.61, 7.685, 8.549], [4.846, 8.746, 6.22], [6.202, 2.205, 7.479], [6.778, 5.261, 6.681], [8.735, 9.56, 10.96], [9.443, 6.507, 6.835], [0.104, 1.544, 9.831], [6.505, 1.349, 12.315], [1.699, 2.822, 7.671], [9.465, 6.393, 8.466], [7.808, 2.2, 5.429], [0.924, 8.232, 11.127], [5.957, 6.021, 10.369], [3.26, 8.761, 5.996], [10.388, 9.507, 11.116], [5.09, 1.649, 5.164], [9.194, 1.832, 6.205], [3.044, 1.644, 9.825], [3.33, 0.34, 13.966], [9.324, 9.931, 8.358], [8.402, 5.615, 10.925], [3.969, 6.852, 8.862], [2.619, 8.9, 7.474], [6.53, 4.688, 8.18], [0.089, 6.886, 10.736], [6.009, 2.691, 11.572], [3.077, 2.262, 8.307], [6.088, 8.315, 7.126], [6.265, 6.781, 6.636], [9.151, 6.741, 10.02], [1.836, 2.866, 11.864], [3.602, 1.123, 5.649], [4.422, 2.936, 11.774], [8.343, 5.433, 6.336], [1.749, 6.509, 7.837], [8.167, 9.745, 12.446], [1.412, 7.979, 12.635], [5.746, 3.326, 8.557], [9.362, 0.938, 9.038], [5.184, 7.365, 9.845], [5.972, 8.356, 8.759], [3.092, 10.142, 5.146], [4.138, 3.494, 8.407], [4.016, 2.868, 20.251], [0.282, 7.97, 21.83], [0.331, 9.721, 23.785], [9.345, 10.006, 19.646], [1.697, 9.72, 22.31], [3.211, 6.116, 16.508], [5.098, 2.944, 18.175], [6.946, 2.713, 22.329], [10.361, 8.131, 19.755], [5.534, 0.968, 21.84], [0.067, 4.46, 19.638], [6.743, 2.695, 20.207], [9.537, 4.464, 23.421], [8.558, 5.01, 14.669], [8.389, 9.717, 23.85], [5.497, 4.268, 19.78], [1.16, 1.09, 17.995], [8.057, 4.463, 22.042], [5.491, 7.058, 15.196], [6.946, 6.214, 22.328], [3.132, 9.718, 23.845], [8.391, 6.217, 23.85], [1.696, 2.719, 22.308], [6.704, 10.073, 20.066], [8.045, 6.325, 18.43], [9.516, 6.228, 19.926], [5.893, 9.459, 13.5], [6.949, 9.715, 22.324], [1.177, 7.855, 18.292], [3.655, 0.677, 18.762], [5.576, 2.713, 23.801], [5.53, 4.463, 21.842], [1.695, 6.22, 22.31], [2.812, 7.97, 22.026], [4.399, 5.67, 18.762], [8.06, 7.965, 22.037], [9.536, 7.966, 23.42], [2.482, 6.303, 18.494], [6.878, 5.801, 19.97], [5.531, 7.959, 21.842], [8.39, 2.713, 23.854], [9.538, 0.966, 23.419], [5.576, 6.212, 23.801], [5.134, 6.99, 17.214], [0.28, 4.468, 21.829], [5.499, 1.189, 19.65], [1.881, 9.544, 16.39], [3.25, 2.889, 16.531], [0.333, 2.719, 23.786], [2.866, 2.622, 18.593], [6.198, 0.604, 17.707], [4.279, 4.467, 23.422], [5.575, 9.716, 23.791], [2.426, 9.616, 18.318], [1.569, 6.117, 20.235], [2.814, 0.967, 22.024], [9.467, 2.802, 19.5], [4.279, 7.966, 23.422], [3.746, 8.134, 18.222], [1.405, 9.722, 20.105], [10.49, 1.173, 19.75], [2.81, 4.472, 22.026], [0.332, 6.217, 23.787], [7.686, 9.754, 18.334], [0.285, 0.973, 21.828], [4.28, 0.966, 23.421], [1.938, 1.006, 14.506], [1.432, 2.694, 20.157], [8.062, 0.966, 22.034], [6.627, 5.33, 14.891], [3.133, 2.718, 23.837], [3.133, 6.22, 23.842], [0.598, 0.658, 15.926], [10.426, 1.723, 11.972], [1.262, 8.335, 14.716], [9.797, 2.319, 15.508], [7.25, 2.677, 16.149], [6.599, 8.048, 17.959], [6.512, 6.367, 12.953], [1.639, 4.423, 18.216], [9.509, 5.028, 17.657], [4.542, 0.965, 14.837], [3.224, 4.58, 15.288], [4.774, 7.826, 13.285], [3.445, 5.972, 13.641], [1.578, 5.251, 12.56], [10.389, 9.678, 14.769], [8.849, 0.452, 16.937], [0.419, 6.649, 15.323], [5.32, 2.09, 16.338], [1.343, 4.194, 14.678], [10.155, 4.814, 15.734], [8.994, 8.07, 18.212], [6.706, 5.591, 16.951]]}, "structure_after_r2SCAN": {"cell_angstrom": [10.5, 10.5, 29.0], "elements": "O Si Si O O Si Si O O Si O O O O O O Si Si O O O O O Si O O O O O Si O O Si Si Si O O O O O Si O Si O O Si O Si O O O O O O Si Si Si O Si O Si O O O O O Si Si Si O O O O O O O Hf O O Hf Hf O Hf O Hf O O Hf O O O Hf O O Hf O Hf O O Hf O O O O Hf O O O Hf Hf O O O Hf O Hf O Hf O O O Hf O Hf O Hf O O O Hf O O Hf O O Hf O Hf O O O Hf O O Zr Pb Zr O O O O O O O Zr Zr O Pb O O O Zr O Zr O O", "tags": "0111011010010010000011001111000001011000110100110100011000110100110110001221211212112121121222211112112222122112222121112112211212111221221121221111111111111111111111", "positions_angstrom": [[3.617, 1.126, 7.28], [8.334, 2.041, 15.497], [7.022, 0.195, 13.174], [8.287, 0.493, 10.215], [2.63, 7.328, 5.453], [6.901, 5.577, 11.541], [3.141, 2.016, 11.319], [6.095, 4.151, 5.69], [5.075, 4.226, 14.675], [1.507, 3.139, 6.076], [9.418, 0.23, 5.907], [2.004, 8.28, 9.948], [2.141, 4.634, 5.837], [0.182, 6.115, 5.899], [6.282, 2.762, 9.958], [10.441, 2.784, 5.744], [6.279, 2.517, 5.88], [1.749, 6.162, 6.229], [7.219, 9.412, 6.759], [8.988, 1.961, 7.83], [3.388, 0.646, 12.137], [7.733, 0.981, 14.404], [2.459, 2.173, 5.179], [8.832, 9.543, 6.86], [6.747, 4.058, 12.144], [4.784, 8.16, 11.164], [8.3, 8.153, 10.28], [3.284, 9.248, 13.918], [9.32, 8.074, 6.463], [2.61, 7.685, 8.549], [4.846, 8.746, 6.22], [6.202, 2.205, 7.479], [6.778, 5.261, 6.681], [8.715, 9.59, 10.936], [9.443, 6.507, 6.835], [0.112, 1.535, 9.822], [6.459, 1.403, 12.23], [1.699, 2.822, 7.671], [9.465, 6.393, 8.466], [7.808, 2.2, 5.429], [0.882, 8.26, 11.133], [5.886, 6.005, 10.353], [3.26, 8.761, 5.996], [10.364, 9.534, 11.068], [5.09, 1.649, 5.164], [9.194, 1.832, 6.205], [3.047, 1.596, 9.764], [3.223, 0.401, 13.75], [9.324, 9.931, 8.358], [8.364, 5.597, 10.828], [3.969, 6.852, 8.862], [2.619, 8.9, 7.474], [6.53, 4.688, 8.18], [0.043, 6.906, 10.762], [5.982, 2.757, 11.536], [3.077, 2.262, 8.307], [6.088, 8.315, 7.126], [6.265, 6.781, 6.636], [9.127, 6.761, 10.007], [1.847, 2.877, 11.737], [3.602, 1.123, 5.649], [4.387, 3.01, 11.675], [8.343, 5.433, 6.336], [1.749, 6.509, 7.837], [8.173, 9.818, 12.425], [1.337, 8.034, 12.65], [5.746, 3.326, 8.557], [9.367, 0.94, 9.036], [5.19, 7.381, 9.822], [5.972, 8.356, 8.759], [3.092, 10.142, 5.146], [4.138, 3.494, 8.407], [3.956, 3.373, 19.763], [0.195, 8.495, 21.32], [0.244, 10.246, 23.274], [9.256, 10.458, 19.221], [1.61, 10.245, 21.8], [3.105, 6.802, 15.928], [5.026, 3.382, 17.681], [6.858, 3.238, 21.818], [10.283, 8.617, 19.277], [5.447, 1.493, 21.33], [-0.069, 4.919, 19.161], [6.677, 3.233, 19.69], [9.45, 4.989, 22.91], [8.658, 5.397, 14.501], [8.302, 10.242, 23.34], [5.417, 4.777, 19.26], [1.118, 1.526, 17.573], [7.97, 4.988, 21.531], [5.553, 7.155, 14.967], [6.858, 6.739, 21.818], [3.045, 10.243, 23.334], [8.304, 6.742, 23.34], [1.609, 3.244, 21.797], [6.616, 10.548, 19.582], [7.974, 6.797, 18.037], [9.395, 6.724, 19.509], [5.921, 9.607, 13.536], [6.862, 10.24, 21.814], [1.074, 8.428, 17.77], [3.634, 1.177, 18.313], [5.488, 3.238, 23.29], [5.443, 4.988, 21.332], [1.608, 6.745, 21.8], [2.724, 8.495, 21.516], [4.11, 5.964, 18.211], [7.973, 8.49, 21.526], [9.448, 8.491, 22.91], [2.251, 6.777, 17.884], [6.693, 6.396, 19.529], [5.444, 8.484, 21.331], [8.303, 3.238, 23.343], [9.45, 1.492, 22.909], [5.489, 6.737, 23.29], [5.058, 7.343, 16.907], [0.193, 4.994, 21.318], [5.458, 1.713, 19.173], [2.053, 10.055, 16.043], [3.124, 3.281, 16.084], [0.246, 3.244, 23.275], [2.782, 3.093, 18.129], [6.193, 1.094, 17.224], [4.192, 4.992, 22.912], [5.488, 10.241, 23.281], [2.474, 10.067, 17.977], [1.445, 6.611, 19.673], [2.727, 1.492, 21.514], [9.355, 3.25, 19.095], [4.192, 8.491, 22.912], [3.676, 8.503, 17.928], [1.326, 10.222, 19.651], [10.387, 1.633, 19.266], [2.723, 4.997, 21.516], [0.244, 6.742, 23.276], [7.605, 10.203, 17.891], [0.198, 1.498, 21.318], [4.193, 1.491, 22.91], [1.723, 1.044, 13.99], [1.337, 3.231, 19.634], [7.975, 1.491, 21.523], [6.705, 5.41, 14.788], [3.046, 3.244, 23.326], [3.046, 6.745, 23.331], [0.518, 0.902, 15.62], [10.437, 1.789, 11.979], [1.315, 8.486, 14.703], [9.81, 2.704, 15.12], [7.207, 3.201, 15.61], [6.527, 8.502, 17.44], [6.593, 6.472, 12.852], [1.42, 4.878, 17.558], [9.322, 5.372, 17.34], [4.337, 1.16, 14.632], [3.175, 5.048, 14.916], [4.832, 7.953, 13.164], [3.611, 6.16, 13.229], [1.939, 5.281, 11.938], [10.322, 9.742, 14.826], [8.86, 1.038, 16.699], [0.492, 6.874, 15.462], [5.182, 2.471, 15.895], [1.378, 4.644, 14.131], [10.243, 5.038, 15.511], [8.915, 8.538, 17.747], [6.551, 5.814, 16.829]]}, "run_times": ["melt and quench of 2 cells with the learned potential PET-MAD, 64 runs (166 atoms): 2,293 to 5,320 s each on 4 vCPUs (AMD EPYC, Intel Xeon).", "r²SCAN relaxation, 128 runs (166 atoms): 128 to 1,080 s each on 16 vCPUs (AMD EPYC, Intel Xeon).", "HSE06 single point, 4 runs (166 atoms): 468 to 737 s each on 16 vCPUs (AMD EPYC, Intel Xeon)."]}